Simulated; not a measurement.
{"formula": "LiPr2(CN2)2F3", "space_group": "C2/c", "property": "refractive index and optical absorption", "method": {"name": "r²SCAN by independent particles, moved to HSE06's gap, without excitons, local fields, phonons or spin–orbit coupling", "program": "our DFT code"}, "notes": ["Local fields, which are strong in a molecule or a molecular ion, would lower the index most along its bonds, and can halve the birefringence. The 4f electrons of Pr are held in the core, so every transition from or to them is missing, and the real crystal can absorb light below these onsets.", "The onsets rest on HSE06's gap, which is too narrow in such halides, and leave out excitons, which lower a real edge and so take back part of that error. In our tests on five, that gap lay from 1.5 eV under the measured edge of absorption to 0.3 above it.", "Coordinates of k are in the reciprocal axes of the conventional cell.", "The remaining notes are on the crystal's structure and ground state.", "Pr is calculated as trivalent, with its 4f electrons held in the core, so their moment and levels are left out. Its PAW file is pslibrary's, regenerated with an added f projector that was set by agreement with VASP.", "Pr's filled 4f level can really lie above the anions' bands, and narrow the gap greatly.", "The gap in r²SCAN is usually too narrow, unless a real 4f level lies inside it."], "structure": {"cell": {"a": 11.631, "b": 6.591, "c": 8.531, "beta": 115.26}, "sites": [["Li", "4e", 0, 0.0947, 0.25], ["Pr", "8f", 0.2133, 0.4953, 0.3322], ["C", "8f", 0.0241, 0.2504, 0.9528], ["N", "8f", 0.086, 0.2017, 0.6331], ["N", "8f", 0.1364, 0.2997, 0.0362], ["F", "4e", 0, 0.3929, 0.25], ["F", "8f", 0.1862, 0.1227, 0.3654]], "relaxed_in": "r²SCAN", "starting_structure": "a calculated one from the Materials Project"}, "values": {"refractive_index_at_long_wavelengths": 1.92, "electronic_permittivity": 3.67, "refractive_index_at_589_nm": 1.95, "refractive_index_at_589_nm_by_polarisation": {"at 9° from c": 1.75, "along b": 1.81, "nearly perpendicular to the bc plane": 2.26}, "birefringence_at_long_wavelengths": 0.463, "birefringence_at_589_nm": 0.506, "abbe_number": 34, "onset_of_direct_absorption_at_1_per_μm_eV": 5.47, "onset_above_band_gap_eV": 0.51, "onset_of_direct_absorption_at_10_per_μm_eV": 5.74, "direct_absorption_at_589_nm_per_μm": 0, "efficiency_of_an_ideal_solar_cell_0.5_μm_thick_by_direct_absorption_percent": 0.0}, "ground_state": {"method": "r²SCAN", "program": "our DFT code", "energy_above_hull_meV_per_atom": 0, "magnetic_order_without_4f_moments": "none"}, "notes_on_the_results": {"notes": ["Every transition is moved up by 0.83 eV, which makes the least direct gap 5.09 eV, as in HSE06. The band gap in HSE06 is 4.96 eV, and without phonons nothing is absorbed between the two.", "The transition across r²SCAN's least direct gap, at a point near k = (0, 0.07, 0), is weak: its Kane energy 2|p|²/m is 0.02 eV, as a mean over polarisations. The first transition at that point whose mean Kane energy is 1 eV or more lies 0.72 eV higher.", "Direct absorption that is under 1 per μm, but can still matter in a thick piece, begins at the least direct gap of 5.09 eV.", "Some polarisation reaches 1 per μm at 5.41 eV, and at 5.77 eV all of them do, a spread of 0.36 eV. The first polarisation lies along b and the last at 12° from c, 90° apart.", "Up to 12 eV, the mean ε₂, smoothed, has a peak of 6.4 at 6.7 eV."], "on_the_method": {"known_error": "We have no test with 4f electrons held in the core, and in our tests on 54 other crystals with direct gaps over 1.2 eV, it missed the refractive index measured below the gap by 3% on average."}}, "run_times": {"this_property": ["Our DFT code, HSE06 single point with band energies (24 atoms, 18 k-points, bands at 6 k-points): 2.0 min on 16 vCPUs (AMD EPYC).", "Our DFT code, r²SCAN single point with independent-particle optics, 2 runs (24 atoms, 60 k-points): 32 s (1 k-point for the optics, 60 empty bands) and 7.9 min (87 empty bands) on 4 vCPUs (AMD EPYC).", "Together these used 67 vCPU-minutes."]}}